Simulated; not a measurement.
{"formula": "SrLaGaO4", "space_group": "I4mm", "property": "point defect", "of": {"defect": "Mg on Ga's site"}, "method": {"name": "HSE06 supercell at one k-point, with the atoms held where r²SCAN left them after a search in PBEsol, and corrected for its size", "program": "VASP 6.6.1, with our DFT code for the band gap and the permittivities, and pydefect 0.10.1 for the correction", "known_error": "Only two deep acceptors' levels were checked, which were 0.06 and 0.13 eV deeper than measured; it binds localised holes less deeply than our study in r²SCAN, by up to 2 eV in the widest gaps."}, "notes": ["Charges from +3 to −1 were calculated, in a supercell of 63 atoms whose images lie 10.3 Å apart. There, at one mean-value k-point, away from Γ, VASP relaxed 14 defect structures with PBEsol, and then, with r²SCAN, the best at each charge that the defect held. A relaxation stops, often at its first step in the second functional, once it is predicted to gain under 4 meV more in the first or 8 meV in the second, and that gain is counted. One that runs out of steps may have up to 50 meV left. The size correction (after Kumagai and Oba) uses a static permittivity of 21 to 29 by axis.", "This Mg has no valence electron left to give once the defect's charge is −1, so at +1 the further holes are on the host's atoms. Only the nearest neighbours are listed, so longer bonds may be left out.", "The remaining notes are on the crystal's structure and ground state.", "The gap in r²SCAN is typically 20 to 30% too narrow, by our tests."], "caution": "Some of these results are doubtful; see the notes after them.", "values": {"host_band_gap_eV": 4.79, "stable_charges": null, "transition_levels": [{"charges": "+1/0", "above_valence_band_eV": null, "below_conduction_band_eV": null}, {"charges": "0/-1", "above_valence_band_eV": null, "below_conduction_band_eV": null}]}, "structure": {"cell": {"a": 3.849, "c": 12.575}, "sites": [["Sr", "2a", 0, 0, 0], ["La", "2a", 0, 0, 0.2836], ["Ga", "2a", 0, 0, 0.6353], ["O", "2a", 0, 0, 0.4739], ["O", "2a", 0, 0, 0.8068], ["O", "4b", 0, 0.5, 0.147]], "relaxed_in": "r²SCAN", "starting_structure": "a calculated one from the Materials Project"}, "ground_state": {"method": "r²SCAN", "program": "our DFT code", "energy_above_hull_meV_per_atom": 0, "magnetic_order": "none"}, "notes_on_the_results": {"notes": ["VASP then ran HSE06 on three of the defect's structures and on the perfect cell, with the atoms held. Those are the states that were stable in r²SCAN or might become so, and the hybrid hasn't tested any other charge. The valence-band top is the perfect cell's highest level, moved by r²SCAN's step from its k-point to the true top, and the gap of 4.8 eV is HSE06's by our DFT code.", "As the Fermi level rises through the gap, the defect's charge seems to go from +1 to 0, then −1. (+1/0) isn't settled: at a charge of 0, the study in r²SCAN, with self-interaction taken out, traps its hole, and the hybrid binds it less than that study does, and by under 0.6 eV if at all, on a structure from that study. The charge of +1 may not be stable at all, since the state at a charge of 0 may lie lower. (0/−1) isn't settled: at a charge of 0, the study in r²SCAN, with self-interaction taken out, traps its hole, and the hybrid binds it less than that study does, and by under 0.6 eV if at all, on a structure from that study. Whatever that state's energy, the charges +1 and −1 cross 0.41 eV above the valence-band top and 4.38 eV below the conduction-band bottom, so the acceptor level is at least that deep.", "Counting from the valence-band top, the study from r²SCAN's energies, in the same gap, has (0/−1) at 0.90 eV. That study's energy at a charge of 0 isn't plain r²SCAN's, whose self-interaction tends to spread a carrier. The trapped hole's energy is taken from its orbital, as calculated in the same structure without that carrier.", "At a charge of −1, it has 6 O at 1.97 to 2.21 Å, where Ga had 6 O at 1.93 to 2.16 Å. At a charge of +1, it has 5 O at 1.87 to 2.05 Å, where Ga had 6 O at 1.93 to 2.16 Å (of which 1 O is now 2.36 Å away), and two O have formed a bond of 1.57 Å.", "At a charge of +1, HSE06 leaves a force of 1.0 eV/Å, net of any in the perfect cell, on an atom, so that state might gain up to some tenths of an eV by relaxing. With self-interaction taken out, the study in r²SCAN traps a hole 0.90 eV from the valence-band top, at a charge of 0. Methods can differ by half an eV or more on such a carrier, even on one structure.", "Much of the conduction-band bottom lies on La, whose 4f levels r²SCAN misplaces, so the defect's levels are less sure than usual.", "These further numbers aren't settled. A state at a charge of 0 isn't counted, since a carrier is bound less than in r²SCAN with its self-interaction taken out. If it is counted, then by HSE06's own states, at +1, 0 and −1, (+1/0) lies 0.22 eV above the valence-band top, and (0/−1) lies 0.60 eV above the valence-band top.", "No starting structure put a second hole into the first one's distortion, so a state with two may lie lower than any here, which would deepen its level or add one.", "HSE06 often makes so wide a gap too narrow, by a few tenths of an eV or, in the widest, by over 2 eV, so levels may lie further from one edge or both than is given, and one just inside the true gap may be missed."]}, "run_times": {"this_property": ["Our DFT code, r²SCAN single point (7 atoms, 100 k-points): 5 s on 4 vCPUs (Intel Xeon).", "Our DFT code, HSE06 single point with band energies (7 atoms, 75 k-points, bands at 4 k-points): 23 s on 16 vCPUs (Intel Xeon).", "Our DFT code, r²SCAN single point with band energies (7 atoms, 243 k-points, bands at 4 k-points): 5 s on 4 vCPUs (Intel Xeon).", "Our DFT code, r²SCAN DFPT Γ-point phonons, permittivity and Born charges with their ground state (7 atoms, 100 k-points, further k-points of its own for the field's response): 29 s on 4 vCPUs (AMD EPYC).", "pydefect, finite-size charge corrections, 23 runs: 2 to 4 s each on 4 vCPUs, summing to 55 s.", "Its runs, timed or not, include those on the perfect crystal, and the semilocal search for the defect's structures."]}}